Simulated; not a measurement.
{"formula": "KTlRuCl6", "space_group": "C2", "property": "relaxed structure and formation energy", "method": {"name": "r²SCAN+rVV10", "program": "our DFT code"}, "notes": ["A learned potential took the relaxation's first steps, and DFT finished it. No distortion of lower symmetry was looked for, except any that an order of spins or orbitals brings, so the crystal may be unstable against one.", "The values with spin–orbit coupling rest on a further run, with no atom moved and the spins started along c. All the others leave it out. In our tests on six compounds, our DFT code and VASP differed by 0.01 eV per atom on average in the coupling's effect on the formation energy.", "The hull is built from a list of measured and predicted phases of these elements, in the same method. Most of those were relaxed by a learned potential and then loosely by DFT, which in a few left the potential's cell as it was.", "In our tests the cohesive energies of 22 transition metals missed by 0.4 eV per atom on average, and a compound carries its elements' errors in proportion.", "Without spin–orbit coupling, which lowers free atoms of Tl, Pb, Bi and Po, the cohesive energy is too high.", "A label such as Cl1 counts that element's sites, in the structure's order.", "The formation energy is relative to bcc K, hcp Tl, hcp Ru and Cl₂ molecules.", "Our list of phases has no other structure of this formula, so none was compared.", "Its gap is called direct or indirect in the zone of the magnetic cell, which is twice as large as the crystal's primitive cell and folds its bands.", "Without a U, the gap in r²SCAN+rVV10 of a compound with moments on an open d shell can be several times too narrow.", "The magnetic orders were compared without spin–orbit coupling, which is strong on Ru, and can change which is lowest.", "r²SCAN+rVV10 can choose the wrong magnetic order, or give one to a crystal that really has none."], "caution": "Some of these results are doubtful; see the notes after them.", "values": {"formation_energy_eV_per_atom": -1.205, "energy_above_hull_meV_per_atom": 100, "cohesive_energy_eV_per_atom": 3.19, "band_gap_eV": 0.43, "gap_is_direct": false, "least_direct_gap_eV": 0.48, "density_g_per_cm3": 3.47, "volume_Å3_per_atom": 29.62, "magnetic_order": "antiferromagnetic", "kind_of_order_is_decided_in_this_method": true, "net_moment_μB_per_formula_unit": 0.0, "formation_energy_with_spin_orbit_eV_per_atom": -1.187, "band_gap_with_spin_orbit_eV": 0.4, "dimensions_of_bonding": 3, "is_polar": true, "nearest_neighbours_Å": {"Ru–Cl": 2.33, "Tl–Cl": 3.0, "K–Cl": 3.07}, "neighbours": {"K": "8 Cl (6 at 3.07 to 3.20 and 2 at 3.87 Å) [2 more Cl at 4.38 Å]", "Tl": "6 Cl (2 at 3.00, 2 at 3.14 and 2 at 3.16 Å)", "Ru": "6 Cl (2 at 2.33 and 4 at 2.34 Å) [RuCl₆ octahedron]", "Cl1": "1 Ru at 2.34 Å, 1 K at 3.07 Å and 1 Tl at 3.14 Å", "Cl2": "1 Ru at 2.33 Å, 1 Tl at 3.16 Å and 2 K at 3.19 and 3.87 Å", "Cl3": "1 Ru at 2.34 Å, 1 Tl at 3.00 Å and 1 K at 3.20 Å"}, "lowest_mixture_of_other_formulas": [{"formula": "K2RuCl6", "space_group": "I4/mmm", "share_of_atoms": 0.5, "formation_energy_eV_per_atom": -1.542, "structure_is_from": "the Materials Project"}, {"formula": "Tl2RuCl6", "space_group": "Fm-3m", "share_of_atoms": 0.5, "formation_energy_eV_per_atom": -1.068, "structure_is_from": "Alexandria"}], "energy_above_that_mixture_meV_per_atom": 100}, "structure": {"cell": {"a": 8.097, "b": 10.029, "c": 6.699, "beta": 101.46}, "sites": [["K", "2a", 0, 0, 0], ["Tl", "2b", 0, 0.312, 0.5], ["Ru", "2a", 0, 0.5667, 0], ["Cl", "4c", 0.1537, 0.5673, 0.7382], ["Cl", "4c", 0.1744, 0.7288, 0.1819], ["Cl", "4c", 0.1798, 0.4034, 0.1739]], "relaxed_in": "r²SCAN+rVV10", "before_relaxation": {"source": "a calculated one from the Alexandria database", "space_group": "P312", "cell": {"a": 7.365, "c": 6.265}, "sites": [["K", "1a", 0, 0, 0], ["Tl", "1d", "1/3", "2/3", 0.5], ["Ru", "1e", "2/3", "1/3", 0], ["Cl", "6l", 0.4074, 0.0725, 0.7805]]}}, "notes_on_the_results": {"notes": ["The crystal's relaxation began in space group P312 with 9 atoms in the primitive cell, and didn't keep that symmetry.", "Through its 6 Cl, Tl shares edges with 2 Ru, and corners with 2 Ru. Through its 6 Cl, Ru shares edges with 2 Tl, and corners with 2 Tl. That count leaves out K.", "Spin–orbit coupling changes the gap by at most a third, and on average narrows the direct gaps by under a third of the least one, so the bands are taken not to be inverted by it."], "on_the_method": {"known_error": "On compounds with a large volume per atom in our tests, it missed measured formation enthalpies by 0.06 eV per atom and volumes by 1.7% on average. Its competing phases and elements may have used any of our builds. Put on one zero, their energies agreed within 0.13 meV per atom in nine of ten, but about one magnetic run in fifty ended in another state."}}, "run_times": {"relaxation_and_ground_state": ["The learned potential PET-MAD, first guess at the structure, which DFT may not use (9 atoms): 13 s on 4 vCPUs (AMD EPYC).", "Our DFT code, r²SCAN+rVV10 single point, 4 runs (9 atoms, spin-polarised): from 47 s to 90 s (both of those: 150 k-points, light settings) on 4 vCPUs (Intel Xeon), summing to 4.2 min.", "Our DFT code, r²SCAN+rVV10 single point, 6 runs (spin-polarised): from 16 s (18 atoms, 75 k-points, light settings) to 36 s (9 atoms, 192 k-points) on 16 vCPUs (Intel Xeon), summing to 2.5 min.", "Our DFT code, r²SCAN+rVV10 relaxation, 6 runs (spin-polarised): from 22 s (9 atoms, 175 k-points, 6 steps) to 83 s (18 atoms, 32 k-points, 15 steps) on 16 vCPUs (Intel Xeon), summing to 4.9 min.", "Our DFT code, r²SCAN+rVV10 single point (9 atoms, 150 k-points, light settings): 18 s on 4 vCPUs (Intel Xeon).", "Our DFT code, r²SCAN+rVV10 single point, 5 runs (18 atoms, spin-polarised, light settings): from 16 s to 37 s (both of those: 96 k-points) on 16 vCPUs, summing to 2.4 min.", "Our DFT code, r²SCAN+rVV10 relaxation (9 atoms, 392 k-points, spin-polarised, 5 steps): 3.1 min on 16 vCPUs (Intel Xeon).", "Our DFT code, r²SCAN+rVV10 single point with band energies, 4 runs (18 atoms, spin-polarised): from 22 s (80 k-points, bands at 30 k-points) to 73 s (80 k-points, bands at 88 k-points) on 16 vCPUs, summing to 3.0 min.", "Our DFT code, r²SCAN+rVV10+SOC single point with band energies, 2 runs (18 atoms, 24 k-points): 50 s (bands at 13 k-points) and 80 s (with a search for the band edges over many further k-points) on 16 vCPUs (Intel Xeon).", "Together these used 5.1 vCPU-hours."]}}